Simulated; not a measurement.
{"formula": "Ce3Y2ThN6", "space_group": "C2/m", "property": "relaxed structure and formation energy", "method": {"name": "r²SCAN", "program": "our DFT code", "known_error": "On compounds other than oxides and halides in our tests, it missed measured formation enthalpies by 0.06 eV per atom and volumes by 1.6% on average. Its competing phases and elements may have used any of our builds. Put on one zero, their energies agreed within 0.13 meV per atom in nine of ten, but about one magnetic run in fifty ended in another state."}, "notes": ["A learned potential took the relaxation's first steps, and DFT finished it. No distortion of lower symmetry was looked for, except any that an order of spins or orbitals brings, so the crystal may be unstable against one.", "The values with spin–orbit coupling rest on a further run, with no atom moved and the spins started along c. All the others leave it out. In our tests on ThN and ThTe, the coupling raised the formation energy by 0.01 eV per atom in our DFT code, but by 0.06 and 0.03 in VASP.", "The hull is built from a list of measured and predicted phases of these elements, in the same method. Most of those were relaxed by a learned potential and then loosely by DFT, which in a few left the potential's cell as it was.", "In our tests the cohesive energies of 22 transition metals missed by 0.4 eV per atom on average, and a compound carries its elements' errors in proportion.", "In our tests the cohesive energies of Th to Cm missed by up to 1 eV per atom.", "The states at the Fermi level are averaged over about 0.1 eV.", "A label such as Ce1 counts that element's sites, in the structure's order.", "The formation energy is relative to fcc Ce, hcp Y (ferromagnetic in r²SCAN, unlike the real metal; the moments lower that metal by about 40 meV per Y atom), fcc Th and N₂ molecules.", "Our list of phases has no other structure of this formula, so none was compared.", "r²SCAN leaves the 4f electron of trivalent Ce at the Fermi level, which can make an insulator a metal. A partly filled 4f shell has several states in r²SCAN, and a calculation can end in one that is up to 0.1 eV per atom above the lowest.", "Thorium has no stable isotope, so this crystal is radioactive.", "r²SCAN can give a metal moments that are too large, or that the real one lacks, and can choose the wrong order.", "The moment on Ce is the spin alone, without the orbital moment, which opposes the spin and is usually larger."], "caution": "Some of these results are doubtful; see the notes after them.", "structure": {"cell": {"a": 6.173, "b": 10.696, "c": 6.2, "beta": 109.33}, "sites": [["Ce", "2a", 0, 0, 0], ["Ce", "4g", 0, 0.3315, 0], ["Y", "4h", 0, 0.1664, 0.5], ["Th", "2d", 0, 0.5, 0.5], ["N", "4i", 0.2448, 0, 0.7412], ["N", "8j", 0.2514, 0.1679, 0.2577]], "relaxed_in": "r²SCAN", "before_relaxation": {"source": "a calculated one from the Alexandria database", "space_group": "C2/m", "cell": {"a": 6.161, "b": 10.67, "c": 6.172, "beta": 109.4}, "sites": [["Ce", "2a", 0, 0, 0], ["Ce", "4g", 0, 0.3319, 0], ["Y", "4h", 0, 0.1664, 0.5], ["Th", "2d", 0, 0.5, 0.5], ["N", "4i", 0.2468, 0, 0.7476], ["N", "8j", 0.2493, 0.1679, 0.2515]]}}, "values": {"formation_energy_eV_per_atom": -1.787, "energy_above_hull_meV_per_atom": 16, "cohesive_energy_eV_per_atom": 6.36, "band_gap_eV": 0.0, "states_at_fermi_level_per_eV_per_atom": 0.49, "unenhanced_sommerfeld_coefficient_mJ_per_K2_per_mol_of_atoms": 1.14, "density_g_per_cm3": 7.86, "volume_Å3_per_atom": 16.1, "magnetic_order": "antiferromagnetic", "kind_of_order_is_decided_in_this_method": false, "net_moment_μB_per_formula_unit": 0.0, "formation_energy_with_spin_orbit_eV_per_atom": -1.789, "band_gap_with_spin_orbit_eV": 0.0, "states_at_fermi_level_with_spin_orbit_per_eV_per_atom": 0.5, "dimensions_of_bonding": 3, "is_polar": false, "nearest_neighbours_Å": {"Y–N": 2.49, "Th–N": 2.51, "Ce–N": 2.53}, "neighbours": {"Ce1": "6 N (2 at 2.54 and 4 at 2.56 Å), 6 Ce (2 at 3.55 and 4 at 3.57 Å), 4 Y at 3.57 Å and 2 Th at 3.58 Å [CeN₆ octahedron]", "Ce2": "6 N (2 at 2.53, 2 at 2.56 and 2 at 2.58 Å), 6 Ce at 3.54 to 3.60 Å, 4 Y (2 at 3.57 and 2 at 3.58 Å) and 2 Th at 3.59 Å [CeN₆ octahedron]", "Y": "6 N (4 at 2.49 and 2 at 2.50 Å), 3 Y (1 at 3.56 and 2 at 3.57 Å), 3 Th (2 at 3.56 and 1 at 3.57 Å) and 6 Ce (4 at 3.57 and 2 at 3.58 Å) [YN₆ octahedron]", "Th": "6 N at 2.51 Å, 6 Y (4 at 3.56 and 2 at 3.57 Å) and 6 Ce (2 at 3.58 and 4 at 3.59 Å) [ThN₆ octahedron]", "N1": "2 Y at 2.49 Å, 1 Th at 2.51 Å and 3 Ce (1 at 2.54 and 2 at 2.58 Å)", "N2": "2 Y at 2.49 and 2.50 Å, 1 Th at 2.51 Å and 3 Ce (1 at 2.53 and 2 at 2.56 Å)"}, "lowest_mixture_of_other_formulas": [{"formula": "Ce4ThN5", "space_group": "I4/m", "share_of_atoms": 0.556, "formation_energy_eV_per_atom": -1.72, "structure_is_from": "Alexandria"}, {"formula": "Y9ThN10", "space_group": "P-1", "share_of_atoms": 0.37, "formation_energy_eV_per_atom": -1.945, "structure_is_from": "our own calculations"}, {"formula": "Ce3ThN4", "space_group": "Pm-3m", "share_of_atoms": 0.074, "formation_energy_eV_per_atom": -1.724, "structure_is_from": "Alexandria"}], "energy_above_that_mixture_meV_per_atom": 16}, "notes_on_the_results": {"notes": ["Through its 6 N, each Ce shares edges with 6 Ce, 4 Y and 2 Th, and corners with 4 Y and 2 Th. Through its 6 N, Y shares edges with 6 Ce, 3 Y and 3 Th, and corners with 6 Ce. Through its 6 N, Th shares edges with 6 Ce and 6 Y, and corners with 6 Ce.", "The magnetic order is undecided, since the lowest states are too close to rank with confidence."]}, "run_times": {"relaxation_and_ground_state": ["The learned potential PET-MAD, first guess at the structure, which DFT may not use (12 atoms): 12 s on 4 vCPUs (AMD EPYC).", "Our DFT code, r²SCAN single point, 2 runs (12 atoms): 20 s (192 k-points, light settings) and 39 s (60 k-points, spin-polarised) on 4 vCPUs (Intel Xeon).", "Our DFT code, r²SCAN single point, 19 runs (spin-polarised): from 14 s (12 atoms, 192 k-points, light settings) to 74 s (24 atoms, 96 k-points, light settings) on 16 vCPUs (Intel Xeon), summing to 12 min.", "Our DFT code, r²SCAN relaxation, 2 runs (spin-polarised): 15 s (12 atoms, 6×6×6 k-mesh, 6 steps) and 83 s (24 atoms, 256 k-points, 4 steps) on 16 vCPUs (AMD EPYC).", "Our DFT code, r²SCAN single point with band energies (24 atoms, 256 k-points, bands at 200 k-points, spin-polarised): 4.0 min on 16 vCPUs (Intel Xeon).", "Our DFT code, r²SCAN single point with density of states (24 atoms, 48 k-points, 384-point k-mesh for the density of states, spin-polarised): 99 s on 16 vCPUs (Intel Xeon).", "Our DFT code, r²SCAN+SOC single point with density of states (24 atoms, 48 k-points, 384-point k-mesh for the density of states): 3.1 min on 16 vCPUs (Intel Xeon).", "Together these used 6.1 vCPU-hours."]}}